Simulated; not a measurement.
{"formula": "Ba2Au6GaSi", "space_group": "Fm-3m", "property": "plasma frequency and Fermi velocity", "method": {"name": "r²SCAN", "program": "The DFT code and BoltzTraP2 26.3.1", "known_error": "In our tests on 28 metals, its plasma frequencies missed the measured ones by 13% in the median and were mostly too high, most of all in the magnets Fe and FeSn, at 1.7 and 2.6 times the measured."}, "notes": ["BoltzTraP2 interpolated the bands from 45 irreducible k-points. The sums over the Fermi surface are at 300 K, without spin–orbit coupling. The plasma frequency is Drude's, unscreened. All electrons are taken to have one mean free path λ, which isn't calculated. Correlations that make electrons heavier are left out."], "structure": {"cell": {"a": 9.962}, "sites": [["Ba", "8c", 0.25, 0.25, 0.25], ["Au", "24e", 0.2545, 0, 0], ["Ga", "4a", 0, 0, 0], ["Si", "4b", 0.5, 0.5, 0.5]], "relaxed_in": "r²SCAN", "starting_structure": "a calculated one from the Alexandria database"}, "values": {"plasma_frequency_eV": 4.5, "rms_fermi_velocity_1e5_m_per_s": 8.76, "resistivity_times_mean_free_path_1e-16_ohm_m2": 22.7}, "ground_state": {"method": "r²SCAN", "program": "dft", "energy_above_hull_meV_per_atom": 92, "magnetic_order": "none"}, "notes_on_the_results": {"notes": ["On their own k-mesh, these sums have 0.25 states per eV and atom at the Fermi level."]}, "run_times": {"this_property": ["r²SCAN single point with band energies, 2 runs (10 atoms, 6×6×6 k-mesh): 12 s (bands at 20 k-points) and 18 s (bands at 45 k-points) on 4 vCPUs (AMD EPYC).", "r²SCAN single point with band energies (10 atoms, 6×6×6 k-mesh, bands at 320 k-points): 63 s on 16 vCPUs (AMD EPYC).", "BoltzTraP2, band interpolation and Boltzmann transport, 2 runs (10 atoms): 6 s (4 bands, 20 irreducible k-points) and 8 s (5 bands, 45 irreducible k-points) on 4 vCPUs (AMD EPYC).", "Together these used 20 vCPU-minutes."]}}